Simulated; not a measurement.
{"formula": "KFe3Cl8", "space_group": "C2/m", "property": "Bader charges", "method": {"name": "r²SCAN+U+rVV10 (U = 2.5 eV on Fe), with Bader's analysis of the density", "program": "our DFT code", "known_error": "In our tests on over 100 crystals, our DFT code's and VASP's mean charges of an element differed by 0.01 e in the median, and by about 0.3 e at most, in perchlorates, where our DFT code's match a calculation with all the electrons."}, "notes": ["Sites are numbered by element in the order of the structure's list, and are given only where an element's atoms differ by 0.05 e or more.", "A Bader charge is not an oxidation state: in a salt it's usually smaller, and in an alloy it also counts how the atoms share the space.", "Our own script averages the atoms' charges, and gives any maximum of the density on a bond between two like atoms of a non-metal or metalloid to those atoms.", "Electrons between the atoms, as in an electride, count as an atom's unless the density has a maximum there.", "The remaining notes are on the crystal's structure and ground state.", "r²SCAN+U+rVV10 can choose the wrong magnetic order, or give one to a crystal that really has none."], "caution": "The crystal's structure or ground state is in some doubt; see the notes after the results.", "structure": {"cell": {"a": 9.848, "b": 7.113, "c": 8.886, "beta": 97.12}, "sites": [["K", "2a", 0, 0, 0], ["Fe", "2c", 0, 0, 0.5], ["Fe", "4i", 0.386, 0, 0.7171], ["Cl", "4i", 0.2447, 0, 0.4947], ["Cl", "4i", 0.3127, 0, 0.9428], ["Cl", "8j", 0.0237, 0.2425, 0.7064]], "relaxed_in": "r²SCAN+U+rVV10 (U = 2.5 eV on Fe)", "starting_structure": "a calculated one from the Alexandria database"}, "values": {"mean_charges_e": {"K": 0.89, "Fe": 1.46, "Cl": -0.66}, "charges_of_unlike_sites_e": {"Fe1": 1.38, "Fe2": 1.49}, "mean_basin_volumes_Å3": {"K": 22.1, "Fe": 11.7, "Cl": 30.5}}, "ground_state": {"method": "r²SCAN+U+rVV10", "program": "our DFT code", "energy_above_hull_meV_per_atom": 81, "magnetic_order": "ferrimagnetic", "kind_of_order_is_decided_in_this_method": false}, "notes_on_the_results": {"notes": ["The basins leave out 2% of the cell, where the density is under 0.001 electrons per bohr³.", "The remaining notes are on the crystal's structure and ground state.", "The magnetic order is undecided, since the lowest states are too close to rank with confidence.", "The ground state's Fermi level lies about 0.1 eV above a gap of about 0.5 eV, with 1 electron between them for every 12 atoms, and about 0.1 eV below a gap of about 1.5 eV, with 1 hole between them for every 12 atoms.", "The crystal comes out as a metal with its U, which suits insulators: a U favours moments, and an order of charges or orbitals that would open a gap can be missed."]}, "run_times": {"this_property": ["Our DFT code, r²SCAN+U+rVV10 single point with Bader charges (12 atoms, 324 k-points, spin-polarised): 2.1 min on 16 vCPUs (Intel Xeon)."]}}